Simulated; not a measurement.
{"formula": "Mo2N", "space_group": "I4_1/amd", "property": "band gap", "method": {"name": "HSE06, without phonons or spin–orbit coupling", "program": "dft", "known_error": "In our tests HSE06 closed several narrow gaps, of up to 0.3 eV, and an optical one of 0.75 eV. A zero can also be false where the real crystal has a lower symmetry."}, "notes": ["The calculation keeps the crystal's symmetry, so it could miss a gap that needs orbitals or charges to order, or atoms to pair.", "The remaining notes are on the crystal's structure and ground state.", "A real form can lie above another if it is made at high pressure or temperature. DFT can also misrank two forms, as r²SCAN puts rutile above anatase, and hcp Co above bcc."], "caution": "The crystal's structure or ground state is in some doubt; see the notes after the results.", "values": {"band_gap_eV": 0.0}, "measured": ["Measured on Mo2N (phase not stated): band gap 0 eV (a metal, no gap)."], "structure": {"origin_choice": 2, "cell": {"a": 4.256, "c": 7.92}, "sites": [["Mo", "8e", 0, 0.25, 0.1389], ["N", "4a", 0, 0.75, 0.125]], "relaxed_in": "r²SCAN", "starting_structure": "a measured one from the Crystallography Open Database"}, "ground_state": {"method": "r²SCAN", "program": "dft", "energy_above_hull_meV_per_atom": 44, "band_gap_eV": 0.0, "magnetic_order": "none"}, "notes_on_the_results": {"notes": ["The remaining notes are on the crystal's structure and ground state.", "Another structure of this formula, one built by analogy with a form of Tc₂N, in space group P6_3/mmc, lies 25 meV per atom below the crystal."]}, "run_times": {"this_property": ["HSE06 single point with band energies (6 atoms, 245 k-points, bands at 8 k-points): 20 min on 16 vCPUs (Intel Xeon).", "HSE06 single point (6 atoms, 245 k-points): 10 min on 16 vCPUs (AMD EPYC).", "Together these used 8.1 vCPU-hours."]}}